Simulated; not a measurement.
{"formula": "Pd3Se4", "space_group": "R-3m", "property": "optical response and colour of a metal", "method": {"name": "r²SCAN+rVV10", "program": "dft", "known_error": "In our tests on 21 metals, its reflectance near 633 nm missed the measured one by 4 percentage points in the median, but by 19 to 28 in copper, TiN and AuAl₂, and in an earlier test by 38 in VN."}, "notes": ["The spectrum is that of independent particles, without local fields or spin–orbit coupling. The free electrons' damping isn't calculated, but taken as 0.1 eV. The transitions between bands are smeared by 0.1 eV, and their lifetimes, which would smooth peaks and dips, are left out.", "A reflectance is a flat surface's at normal incidence, and the colour is that of its mirror reflection in daylight. They and ε are means over polarisations. The film is free-standing and has that mean ε, and the sunlight is AM1.5G. The sphere is far smaller than the wavelength, and a value for a range is a mean over photon energy.", "Local fields would change ε most for light polarised perpendicular to its layers.", "The lowest plasmon is taken as the first energy at which ε₁ rises through zero with an ε₂ under 2, or under 5 if that zero is sharp. The strongest peak of energy loss can lie far higher. Over 8 eV ε₁ often grazes zero, so the plasmon can be many eV wide, and another zero could have counted. Its energy hasn't been tested against measurement."], "caution": "The crystal's structure or ground state is in some doubt; see the notes after the results.", "structure": {"cell": {"a": 3.749, "c": 33.604}, "sites": [["Pd", "3a", 0, 0, 0], ["Pd", "6c", 0, 0, 0.1437], ["Se", "6c", 0, 0, 0.295], ["Se", "6c", 0, 0, 0.4432]], "relaxed_in": "r²SCAN+rVV10", "starting_structure": "a guess, made by putting other elements into a known structure and scaling its cell"}, "values": {"unscreened_plasma_energy_of_free_electrons_eV": 4.62, "least_unscreened_plasma_energy_over_polarisations_eV": 3.44, "polarisation_of_plasmon_and_onset": "across c", "lowest_plasmon_eV": 18.08, "interband_onset_eV": null, "reflectance_percent": {"450 nm": 67, "550 nm": 71, "633 nm": 72, "650 nm": 72}, "permittivity_at_633_nm": {"ε1": -17, "ε2": 21}, "interband_ε2": {"0.5 eV": 49, "0.75 eV": 52, "1 eV": 53, "1.25 eV": 55, "1.5 eV": 37, "2 eV": 20, "3 eV": 6.5, "5 eV": 4.4}, "plasmonic_quality_−ε1/ε2_at_633_nm": 0.78, "colour_CIELAB": {"L*": 88, "a*": -1, "b*": 4, "C*": 4}, "sunlight_absorbed_by_an_opaque_piece_percent": 30, "daylight_through_a_10_nm_film_percent": 23, "width_of_hyperbolic_range_eV": 0.0, "absorption_of_a_small_sphere_in_water_um2_per_um3": {"400 to 700 nm": 19, "700 to 1350 nm": 3.0}, "mean_interband_ε2_from_800_to_2500_nm": 51}, "ground_state": {"method": "r²SCAN+rVV10", "program": "dft", "energy_above_hull_meV_per_atom": 67, "magnetic_order": "none"}, "notes_on_the_results": {"notes": ["The free electrons' plasma energy is 4.62 eV (5.1 across c and 3.4 along c). The plasmon is given for light polarised across c, where the crystal conducts best. That polarisation's ε₁ first rises through zero at 5.37 eV, but with an ε₂ of 2.6 that is too damped to count as a plasmon. With such a loss a zero counts only if its width is under a fifth of its energy, and this one's width is 1.90 eV. The lowest zero that is sharp, or has little loss, is the plasmon at 18.08 eV.", "Up to 8 eV, the mean ε₂ of the transitions between bands has local peaks of 60 at 1.1 eV and 4.6 at 6.3 eV. For light polarised across c, the ε₂ of the transitions between bands is already over 1 at 0.3 eV, the lowest energy that is looked at, so no onset is given. A clear window, in which it stays under 1 just above the plasmon, is looked for only where the plasmon lies under 5 eV.", "At 633 nm, depending on the polarisation, it reflects 74% across c and 68% along c, a contrast of 5 points by the unrounded values.", "Between 0.5 and 5 eV, a small sphere of it in water absorbs with its most prominent peak at 4.48 eV, where its cross-section for each volume is 101 μm² per μm³ and ε is −2.3 + 3.3i for the polarisation that absorbs most. The sphere's plasmon needs ε₁ near −3.5 and a small ε₂.", "From 4.05 eV to 4.99 eV, ε₁ is negative for one polarisation and positive for another, and that is the widest of several such stretches. But to count as hyperbolic it has to be larger in size than ε₂ in both, and no such range is 0.05 eV wide. Within that stretch it comes nearest at 4.32 eV, where ε is −2.7 + 3.7i across c and 1.7 + 4.7i along c.", "The remaining notes are on the crystal's structure and ground state.", "Another structure of this formula, one built by analogy with a form of Ni₃Se₄, in space group C2/m, lies 36 meV per atom below the crystal."]}, "run_times": {"this_property": ["r²SCAN+rVV10 single point with independent-particle optics (7 atoms, 432 k-points, 115 bands, k·p interpolation between the k-points): 52 s on 4 vCPUs (AMD EPYC)."]}}